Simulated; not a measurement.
{"material": "Pm-3m TbMg(100) on R32 Ni₃S₂(10-11)", "family": "joints between two conductors", "design": {"substrate": "Ni3S2", "film": "TbMg", "fit": 1}, "method": "One abrupt interface between two stoichiometric slabs in vacuum, at 0 K, with the film strained to the substrate. Indices are on the axes of each space group's standard setting. Each crystal was relaxed beforehand in r²SCAN+rVV10 in VASP. The learned potential PET-MAD ranked its faces and endings, and with D3 chose the arrangement, and but for magnetic metals and some other magnets set the film's thinning and inner displacements and each slab's far face, which DFT holds as they are. r²SCAN+rVV10 in our DFT code (PAW, 480 eV, dipole correction) relaxed up to 6 Å on each side of the interface, and the same atoms of each slab alone, for up to three pairs of endings. The values are those of the pair with the highest work of separation less the cost of its two cuts, which is the potential's less what the bare slabs gain in DFT.", "check_against_measurements": {"summary": "The works were compared with published values for 30 pairs. The 6 pairs of solid elements, whose values rest on estimated surface energies, were 0.27 J/m² off (root mean square), but the 24 of a metal on a carbide, nitride or boride, mostly measured as liquid drops and then raised by 28% (the median by which the solid metals' calculated surface energies exceed their liquids' measured surface tensions), were 1.3 J/m² too high on average, and their differences hardly beat predicting none (1.15 against 1.26 J/m²). The work functions of 41 faces, nearly all of elements, were 0.31 eV off, and 0.11 eV too low on average. Works between other compounds, and the distance, are unchecked. About a fifth of the library was added after this comparison: most of its magnets, ordered alloys and semimetals, every crystal of over 24 atoms, and those with Pr, Nd or a noble gas.", "properties": {"work of separation": {"bar": "missed, with an error in a change of 1.18 J/m², against a bar of 0.45 and 1.44 for predicting no change", "least_change_taken_as_resolved": "1.45 J/m²"}, "contact potential": {"bar": "missed, with an error in a change of 0.41 eV, against a bar of 0.30 and 0.82 for predicting no change", "least_change_taken_as_resolved": "0.45 eV"}}}, "known_limit": "Where our DFT code holds a lanthanide's 4f shell in the core, it uses pslibrary's PAW files with an added f projector. That projector was set by agreement with VASP, so a repeat in VASP isn't wholly independent.", "warnings": ["The 4f electrons of Tb are held in the core, as for a trivalent atom, by pslibrary's PAW files with an added f projector that was set by agreement with VASP.", "Nothing tests how far the two crystals would react in time, or whether this interface could be grown. Other faces, endings or oxygen contents can give very different values."], "caution": "Some of these results are doubtful; see the notes after them.", "substrate": {"formula": "Ni3S2", "space_group": "R32", "lattice_lengths_A": [5.659, 5.659, 7.032], "face": "(10-11)", "cells_in_the_ending": 1, "outer_planes_before_relaxing": "NiS, Ni at 1.0 Å, NiS at 2.0 Å", "on_the_relaxed_bare_face": "each element's outermost atom lies at a depth of 0.0 Å for S and 0.1 Å for Ni", "bare_work_function_eV": 4.7}, "film": {"formula": "TbMg", "space_group": "Pm-3m", "lattice_lengths_A": [3.788, 3.788, 3.788], "face": "(100)", "cells_in_the_ending": 1, "outer_planes_before_relaxing": "Tb, Mg at 1.9 Å", "on_the_relaxed_bare_face": "each element's outermost atom lies at a depth of 0.0 Å for Tb and 1.8 Å for Mg", "note": "The lattice lengths are the unstrained crystal's, and the bare levels the strained film's.", "bare_work_function_eV": 2.92}, "fit": "9 cells of TbMg(100) on 8 of Ni₃S₂(10-11), with [001] along [1-210], in 129.4 Å² and 192 atoms; the film is strained by +0.6% and −0.4% in the plane and +0.0% along its normal", "values": {"work_of_separation_J_per_m2": 3.34, "shortest_distance_across_A": 2.51, "contact_potential_eV": -1.78}, "standard_errors": {}, "definitions": {"work_of_separation_J_per_m2": "The energy to part the interface into two relaxed slabs, with the film still strained.", "shortest_distance_across_A": "The shortest distance between an atom of the substrate and one of the film.", "contact_potential_eV": "The film's work function less the substrate's, on the bare faces that join."}, "search": ["the learned potential PET-MAD, with D3's dispersion, relaxed 32 placings of 2 pairs of endings, and has a work of separation of 3.47 J/m² for this one", "Ni₃S₂ ends, before relaxing and in one cell of its face, in NiS, Ni at 1.0 Å, NiS at 2.0 Å", "TbMg ends, before relaxing and in one cell of its face, in Tb, Mg at 1.9 Å", "the potential has no spin, and was given Y in place of Tb"], "other_endings": ["in the same DFT with TbMg ending in Mg, Tb at 1.9 Å, which ranks 1.30 J/m² behind: contact potential −1.12 eV and work of separation 2.04 J/m², with a bare work function of 3.59 eV for TbMg and Mg–S nearest across (its joined cell's furthest atom, of Ni, moved 1.97 Å; less sure, for a rearranged joined cell and the start of a reaction or of mixing)"], "bonding": "shortest distance across 2.51 Å (Mg–S, the film's atom first); contacts within 1.17 times their covalent radii and 0.7 Å of both atoms' shortest: Mg–S 2.3 per nm² at 2.51–2.58 Å, Tb–S 19.3 per nm² at 2.58–3.26 Å, Tb–Ni 24.7 per nm² at 2.60–3.35 Å, Mg–Ni 0.8 per nm² at 2.85 Å", "structure": {"cell_A": [[-7.965, 8.042, 0.0], [-8.121, -8.042, 0.0], [0.0, 0.0, 40.32]], "symbols": "Ni S Ni S Ni Ni S Ni S Ni Ni S Ni S Ni Ni S Ni S Ni Ni S Ni S Ni Ni S Ni S Ni Ni S Ni S Ni Ni S Ni S Ni Ni S Ni S Ni Ni S Ni S Ni Ni S Ni S Ni Ni S Ni S Ni Ni S Ni S Ni Ni S Ni S Ni Ni S Ni S Ni Ni S Ni S Ni Ni S Ni S Ni Ni S Ni S Ni Ni S Ni S Ni Ni S Ni S Ni Ni S Ni S Ni Ni S Ni S Ni Ni S Ni S Ni Ni S Ni S Ni Mg Tb Mg Tb Mg Tb Mg Tb Mg Tb Mg Tb Mg Tb Mg Tb Mg Tb Mg Tb Mg Tb Mg Tb Mg Tb Mg Tb Mg Tb Mg Tb Mg Tb Mg Tb Mg Tb Mg Tb Mg Tb Mg Tb Mg Tb Mg Tb Mg Tb Mg Tb Mg Tb Mg Tb Mg Tb Mg Tb Mg Tb Mg Tb Mg Tb Mg Tb Mg Tb Mg Tb", "substrate_atoms": 120, "positions_from_the_learned_potential_A": [[-9.05, 0.22, 7.52], [-11.05, 1.05, 7.39], [-10.97, 3.07, 8.38], [-8.94, 3.1, 9.41], [-11.94, 1.11, 9.48], [-9.01, 0.04, 11.41], [-11.0, 1.04, 11.46], [-10.97, 3.03, 12.44], [-8.99, 3.06, 13.38], [-12.02, 1.04, 13.47], [-9.15, 0.38, 15.61], [-11.29, 0.98, 15.63], [-11.13, 2.9, 16.5], [-7.7, 3.72, 19.04], [-8.92, 2.67, 17.34], [-5.07, -3.8, 7.52], [-7.07, -2.97, 7.39], [-6.98, -0.95, 8.38], [-4.96, -0.92, 9.41], [-7.96, -2.91, 9.48], [-5.03, -3.98, 11.41], [-7.02, -2.98, 11.46], [-6.99, -0.99, 12.44], [-4.98, -0.98, 13.43], [-8.07, -2.97, 13.48], [-5.19, -4.12, 15.37], [-7.12, -3.15, 15.48], [-7.14, -1.02, 16.35], [-5.23, -1.02, 17.37], [-4.26, -3.1, 17.39], [-5.03, 0.22, 7.52], [-7.03, 1.05, 7.39], [-6.94, 3.07, 8.38], [-4.92, 3.1, 9.41], [-7.92, 1.11, 9.48], [-4.99, 0.04, 11.41], [-6.98, 1.04, 11.46], [-6.95, 3.03, 12.44], [-4.95, 3.03, 13.38], [-8.05, 1.05, 13.44], [-5.06, 0.04, 15.45], [-7.06, 1.01, 15.36], [-7.0, 3.01, 16.12], [-5.13, 2.95, 17.23], [-4.71, 0.98, 18.06], [-4.99, 4.24, 7.52], [-6.99, 5.07, 7.39], [-15.03, -0.95, 8.38], [-13.0, -0.92, 9.41], [-7.88, 5.13, 9.48], [-4.95, 4.07, 11.41], [-6.94, 5.06, 11.46], [-15.03, -0.99, 12.44], [-13.03, -0.99, 13.38], [-7.97, 5.09, 13.45], [-5.0, 4.06, 15.3], [-7.01, 5.09, 15.44], [-6.97, 6.99, 16.55], [-13.12, -1.71, 18.99], [-12.35, -2.89, 17.33], [-9.01, 4.24, 7.52], [-3.05, -2.97, 7.39], [-2.96, -0.95, 8.38], [-0.94, -0.92, 9.41], [-3.94, -2.91, 9.48], [-8.97, 4.07, 11.41], [-10.96, 5.06, 11.46], [-2.97, -0.99, 12.44], [-0.97, -0.94, 13.45], [-4.02, -2.98, 13.47], [-9.14, 4.0, 15.31], [-11.12, 4.91, 15.55], [-3.13, -0.88, 16.74], [-1.1, -0.98, 17.55], [-8.18, 4.99, 17.31], [-1.01, 0.22, 7.52], [-3.01, 1.05, 7.39], [-11.04, -4.97, 8.38], [-9.02, -4.94, 9.41], [-3.9, 1.11, 9.48], [-0.97, 0.04, 11.41], [-2.95, 1.04, 11.46], [-11.05, -5.01, 12.44], [-9.06, -5.01, 13.42], [-3.98, 1.03, 13.46], [-1.06, 0.02, 15.49], [-3.03, 0.98, 15.45], [-3.07, 2.88, 16.65], [-9.19, -5.12, 17.54], [-8.01, -7.08, 17.7], [-9.09, -3.8, 7.52], [-11.09, -2.97, 7.39], [-11.01, -0.95, 8.38], [-8.98, -0.92, 9.41], [-11.98, -2.91, 9.48], [-9.05, -3.98, 11.41], [-11.04, -2.98, 11.46], [-11.01, -0.99, 12.44], [-9.03, -0.93, 13.45], [-12.04, -2.96, 13.43], [-9.26, -4.06, 15.39], [-11.17, -2.97, 15.49], [-11.08, -1.01, 16.5], [-9.04, -0.98, 17.4], [-8.28, -3.02, 17.42], [-13.07, 0.22, 7.52], [-7.11, -6.99, 7.39], [-7.02, -4.97, 8.38], [-5.0, -4.94, 9.41], [-8.0, -6.93, 9.48], [-13.03, 0.04, 11.41], [-15.02, 1.04, 11.46], [-7.03, -5.01, 12.44], [-13.0, 3.03, 13.39], [-8.06, -7.0, 13.52], [-13.16, -0.08, 15.39], [-15.03, 0.94, 15.6], [-7.18, -5.1, 16.5], [-5.11, -4.39, 18.97], [-10.31, 0.88, 18.01], [-7.74, -7.11, 32.93], [-7.61, 6.29, 30.98], [-7.74, -7.11, 29.06], [-7.62, 6.3, 27.19], [-7.75, -7.11, 25.29], [-7.6, 6.32, 23.43], [-7.59, -7.08, 21.45], [-7.57, 6.43, 19.62], [-10.4, -4.43, 32.93], [-2.3, 0.93, 30.98], [-10.4, -4.43, 29.06], [-2.31, 0.94, 27.19], [-10.4, -4.43, 25.29], [-2.31, 0.93, 23.32], [-10.4, -4.42, 21.54], [-2.28, 0.96, 19.23], [-13.05, -1.75, 32.93], [-4.96, 3.61, 30.98], [-13.05, -1.75, 29.06], [-4.96, 3.62, 27.19], [-13.06, -1.75, 25.29], [-4.98, 3.62, 23.41], [-13.03, -1.62, 21.58], [-5.03, 3.67, 19.7], [-5.04, -4.43, 32.93], [-13.03, 0.93, 30.98], [-5.04, -4.43, 29.06], [-13.03, 0.94, 27.19], [-5.04, -4.43, 25.29], [-13.0, 0.93, 23.49], [-4.98, -4.61, 21.55], [-13.06, 0.97, 18.04], [-7.69, -1.75, 32.93], [-7.72, -4.43, 30.98], [-7.69, -1.75, 29.06], [-7.72, -4.43, 27.19], [-7.69, -1.75, 25.29], [-7.7, -4.41, 23.38], [-7.76, -1.68, 21.42], [-7.68, -4.51, 19.59], [-10.35, 0.93, 32.93], [-10.37, -1.75, 30.98], [-10.35, 0.94, 29.06], [-10.37, -1.75, 27.19], [-10.35, 0.94, 25.29], [-10.37, -1.71, 23.38], [-10.43, 0.91, 21.16], [-10.47, -1.81, 19.38], [-2.33, -1.75, 32.93], [-10.32, 3.61, 30.98], [-2.33, -1.75, 29.06], [-10.32, 3.62, 27.19], [-2.33, -1.75, 25.29], [-10.35, 3.57, 23.42], [-2.29, -1.8, 21.56], [-10.4, 3.56, 19.26], [-4.98, 0.93, 32.93], [-5.01, -1.75, 30.98], [-4.98, 0.94, 29.06], [-5.01, -1.75, 27.19], [-4.99, 0.94, 25.29], [-5.03, -1.75, 23.4], [-5.03, 0.97, 21.35], [-4.98, -1.78, 19.8], [-7.64, 3.61, 32.93], [-7.67, 0.93, 30.98], [-7.64, 3.62, 29.06], [-7.67, 0.94, 27.19], [-7.64, 3.62, 25.29], [-7.69, 0.92, 23.35], [-7.73, 3.61, 21.58], [-7.55, 0.89, 18.78]], "relaxed_positions_A": [[-9.05, 0.22, 7.52], [-11.05, 1.05, 7.39], [-10.97, 3.07, 8.38], [-8.94, 3.1, 9.41], [-11.94, 1.11, 9.48], [-9.01, 0.04, 11.41], [-11.0, 1.04, 11.46], [-10.97, 3.03, 12.44], [-9.0, 3.05, 13.4], [-12.03, 1.04, 13.46], [-9.1, 0.54, 15.73], [-11.28, 1.03, 15.6], [-11.11, 2.92, 16.56], [-7.64, 3.7, 19.08], [-8.9, 2.63, 17.34], [-5.07, -3.8, 7.52], [-7.07, -2.97, 7.39], [-6.98, -0.95, 8.38], [-4.96, -0.92, 9.41], [-7.96, -2.91, 9.48], [-5.03, -3.98, 11.41], [-7.02, -2.98, 11.46], [-6.99, -0.99, 12.44], [-4.97, -0.99, 13.42], [-8.06, -2.97, 13.48], [-5.16, -4.12, 15.39], [-7.09, -3.16, 15.48], [-7.1, -1.06, 16.34], [-5.2, -0.98, 17.37], [-4.27, -3.1, 17.43], [-5.03, 0.22, 7.52], [-7.03, 1.05, 7.39], [-6.94, 3.07, 8.38], [-4.92, 3.1, 9.41], [-7.92, 1.11, 9.48], [-4.99, 0.04, 11.41], [-6.98, 1.04, 11.46], [-6.95, 3.03, 12.44], [-4.93, 3.05, 13.4], [-8.05, 1.05, 13.44], [-5.05, 0.02, 15.42], [-7.02, 1.03, 15.36], [-6.99, 3.03, 16.12], [-5.12, 3.01, 17.24], [-4.38, 1.02, 17.72], [-4.99, 4.24, 7.52], [-6.99, 5.07, 7.39], [-15.03, -0.95, 8.38], [-13.0, -0.92, 9.41], [-7.88, 5.13, 9.48], [-4.95, 4.07, 11.41], [-6.94, 5.06, 11.46], [-15.03, -0.99, 12.44], [-13.04, -0.99, 13.4], [-7.97, 5.1, 13.43], [-4.98, 4.11, 15.32], [-7.03, 5.1, 15.41], [-6.92, 6.97, 16.55], [-13.08, -1.66, 19.04], [-12.41, -2.73, 17.31], [-9.01, 4.24, 7.52], [-3.05, -2.97, 7.39], [-2.96, -0.95, 8.38], [-0.94, -0.92, 9.41], [-3.94, -2.91, 9.48], [-8.97, 4.07, 11.41], [-10.96, 5.06, 11.46], [-2.97, -0.99, 12.44], [-0.98, -0.94, 13.46], [-4.01, -2.98, 13.47], [-9.11, 4.01, 15.34], [-11.1, 4.92, 15.57], [-3.09, -0.98, 16.67], [-1.07, -0.99, 17.53], [-8.16, 4.97, 17.34], [-1.01, 0.22, 7.52], [-3.01, 1.05, 7.39], [-11.04, -4.97, 8.38], [-9.02, -4.94, 9.41], [-3.9, 1.11, 9.48], [-0.97, 0.04, 11.41], [-2.95, 1.04, 11.46], [-11.05, -5.01, 12.44], [-9.05, -5.0, 13.44], [-3.97, 1.05, 13.48], [-1.05, 0.02, 15.51], [-3.06, 1.01, 15.53], [-3.04, 2.98, 16.68], [-9.16, -5.03, 17.55], [-8.0, -7.07, 17.71], [-9.09, -3.8, 7.52], [-11.09, -2.97, 7.39], [-11.01, -0.95, 8.38], [-8.98, -0.92, 9.41], [-11.98, -2.91, 9.48], [-9.05, -3.98, 11.41], [-11.04, -2.98, 11.46], [-11.01, -0.99, 12.44], [-9.02, -0.94, 13.44], [-12.04, -2.96, 13.43], [-9.22, -4.03, 15.43], [-11.13, -2.93, 15.51], [-11.02, -0.94, 16.51], [-8.99, -0.93, 17.4], [-8.21, -2.99, 17.47], [-13.07, 0.22, 7.52], [-7.11, -6.99, 7.39], [-7.02, -4.97, 8.38], [-5.0, -4.94, 9.41], [-8.0, -6.93, 9.48], [-13.03, 0.04, 11.41], [-15.02, 1.04, 11.46], [-7.03, -5.01, 12.44], [-12.99, 3.03, 13.41], [-8.07, -7.0, 13.52], [-13.13, -0.08, 15.42], [-15.04, 0.95, 15.62], [-7.14, -5.09, 16.53], [-5.06, -4.36, 19.0], [-10.23, 0.87, 18.24], [-7.7, -7.1, 32.94], [-7.58, 6.31, 30.99], [-7.7, -7.09, 29.07], [-7.58, 6.31, 27.2], [-7.71, -7.09, 25.3], [-7.55, 6.31, 23.48], [-7.59, -7.11, 21.53], [-7.55, 6.41, 19.63], [-10.36, -4.42, 32.94], [-2.27, 0.95, 30.99], [-10.36, -4.41, 29.07], [-2.27, 0.95, 27.2], [-10.36, -4.41, 25.3], [-2.27, 0.94, 23.36], [-10.36, -4.42, 21.59], [-2.21, 0.98, 19.25], [-13.01, -1.74, 32.94], [-4.92, 3.63, 30.99], [-13.01, -1.73, 29.07], [-4.92, 3.63, 27.2], [-13.02, -1.73, 25.3], [-4.94, 3.64, 23.45], [-12.99, -1.61, 21.59], [-4.98, 3.7, 19.72], [-5.0, -4.42, 32.94], [-12.99, 0.95, 30.99], [-5.0, -4.41, 29.07], [-12.99, 0.95, 27.2], [-5.0, -4.41, 25.3], [-12.96, 0.95, 23.52], [-4.92, -4.55, 21.57], [-13.01, 1.0, 18.0], [-7.65, -1.74, 32.94], [-7.68, -4.42, 30.99], [-7.65, -1.73, 29.07], [-7.68, -4.41, 27.2], [-7.65, -1.73, 25.3], [-7.66, -4.39, 23.43], [-7.75, -1.66, 21.43], [-7.62, -4.57, 19.63], [-10.31, 0.95, 32.94], [-10.33, -1.74, 30.99], [-10.31, 0.95, 29.07], [-10.34, -1.73, 27.2], [-10.31, 0.95, 25.3], [-10.33, -1.72, 23.43], [-10.33, 0.91, 21.09], [-10.43, -1.89, 19.34], [-2.29, -1.74, 32.94], [-10.28, 3.63, 30.99], [-2.29, -1.73, 29.07], [-10.28, 3.63, 27.2], [-2.29, -1.73, 25.3], [-10.3, 3.6, 23.48], [-2.25, -1.79, 21.61], [-10.35, 3.63, 19.26], [-4.94, 0.95, 32.94], [-4.97, -1.74, 30.99], [-4.95, 0.95, 29.07], [-4.97, -1.73, 27.2], [-4.95, 0.95, 25.3], [-5.01, -1.75, 23.45], [-4.99, 1.0, 21.46], [-4.94, -1.76, 19.83], [-7.6, 3.63, 32.94], [-7.63, 0.95, 30.99], [-7.6, 3.63, 29.07], [-7.63, 0.95, 27.2], [-7.6, 3.63, 25.3], [-7.65, 0.93, 23.4], [-7.72, 3.62, 21.58], [-7.28, 0.94, 18.52]], "largest_force_eV_per_A": 0.036}, "notes_on_the_results": {"warnings": ["The joined cell has rearranged, moving an atom of S in Ni₃S₂ by 2.2 Å and an atom of Tb in TbMg by 1.6 Å, and another search could end elsewhere.", "The crystals have begun to react or mix, and the values include that. These atoms have lost at least half of their shortest bonds to their own crystal, and are bonded to the other: 3 S of Ni₃S₂ (from Ni to Mg)."]}, "run_times": ["structure search with the learned potential PET-MAD and D3 (192 atoms): 606 s on 16 vCPUs (AMD EPYC).", "r²SCAN+rVV10 relaxation of a slab in our DFT code, 5 runs (72 to 192 atoms): 64 to 3,418 s each on 16 vCPUs (AMD EPYC, Intel Xeon).", "r²SCAN+rVV10 single point of a slab in our DFT code, 2 runs (192 atoms): 350 to 593 s each on 60 vCPUs (AMD EPYC, Intel Xeon).", "r²SCAN+rVV10 single point of a slab in our DFT code, 3 runs (72 to 120 atoms): 59 to 398 s each on 16 vCPUs (Intel Xeon)."]}